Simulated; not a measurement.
{"formula": "CdZnS2", "space_group": "Pmc2_1", "property": "point defect", "of": {"defect": "Li on Zn's site"}, "method": {"name": "DD-RSH-CAM supercell at one k-point, with the atoms held where r²SCAN left them after a search in PBEsol, and corrected for its size", "program": "VASP 6.6.1, with our DFT code for the band gap and the permittivities, and pydefect 0.10.1 for the correction", "known_error": "Four deep acceptors' levels were 0.4 to 1.2 eV deeper than measured."}, "notes": ["Charges from +1 to −1 were calculated, in a supercell of 48 atoms whose images lie 9.5 Å apart. There, at one mean-value k-point, away from Γ, VASP relaxed ten defect structures with PBEsol, and then, with r²SCAN, the best at each charge that the defect held. A relaxation stops, often at its first step in the second functional, once it is predicted to gain under 4 meV more in the first or 8 meV in the second, and that gain is counted. One that runs out of steps may have up to 50 meV left. The size correction (after Kumagai and Oba) uses a static permittivity of 8.6 to 9.1 by axis.", "This Li has no valence electron left to give once the defect's charge is −1, so at +1 the further holes are on the host's atoms. Only the nearest neighbours are listed, so longer bonds may be left out.", "The remaining notes are on the crystal's structure and ground state.", "The gap in r²SCAN is typically 20 to 30% too narrow, by our tests."], "caution": "Some of these results are doubtful; see the notes after them.", "values": {"host_band_gap_eV": 3.25, "stable_charges": [1, -1], "transition_levels": [{"charges": "+1/-1", "above_valence_band_eV": 0.63, "below_conduction_band_eV": 2.62}]}, "structure": {"cell": {"a": 3.951, "b": 6.937, "c": 6.516}, "sites": [["Cd", "2a", 0, 0.1718, 0], ["Zn", "2b", 0.5, 0.338, 0.4961], ["S", "2a", 0, 0.1803, 0.3903], ["S", "2b", 0.5, 0.3533, 0.8548]], "relaxed_in": "r²SCAN", "starting_structure": "a calculated one from the Alexandria database"}, "ground_state": {"method": "r²SCAN", "program": "our DFT code", "energy_above_hull_meV_per_atom": 13, "magnetic_order": "none"}, "notes_on_the_results": {"notes": ["VASP then ran DD-RSH-CAM on three of the defect's structures and on the perfect cell, with the atoms held. Those are the states that were stable in r²SCAN or might become so, and the hybrid hasn't tested any other charge. The valence-band top is the perfect cell's highest level, moved by r²SCAN's step from its k-point to the true top, and the gap of 3.3 eV is DD-RSH-CAM's by our DFT code. DD-RSH-CAM's share of exact exchange falls from 100% at short range to 18% at long range, which is the inverse of the crystal's electronic permittivity, and is half way between at 0.4 Å.", "As the Fermi level rises through the gap, the defect's charge goes from +1 to −1. (+1/−1) lies 0.63 eV above the valence-band top and 2.62 eV below the conduction-band bottom. It takes more than one electron at once (negative U), and there the charge 0 lies 0.40 eV higher.", "Counting from the valence-band top, the study from r²SCAN's energies, in HSE06's gap of 2.6 eV, has (+1/0) at 0.04 eV; (0/−1) at 0.13 eV. That puts (+1/0) 2.57 eV and (0/−1) 2.49 eV below HSE06's conduction-band bottom. That study's energy at a charge of 0 isn't plain r²SCAN's, whose self-interaction tends to spread a carrier. The trapped hole's energy is taken from its orbital, as calculated in the same structure without that carrier.", "At a charge of −1, it has 4 S at 2.41 Å, where Zn had 4 S at 2.33 to 2.36 Å. At a charge of +1, it has 4 S at 2.28 to 2.52 Å, where Zn had 4 S at 2.33 to 2.36 Å, and lies 0.7 Å off the site, and one S atom has moved 1.4 Å off its site, and two S have formed a bond of 2.12 Å.", "Another form of this crystal is 5 meV per atom lower, so this one may be unstable to a distortion that this supercell can't hold."]}, "run_times": {"this_property": ["Our DFT code, r²SCAN DFPT permittivity and Born charges with their ground state (8 atoms, 90 k-points, further k-points of its own for the field's response): 32 s on 16 vCPUs (AMD EPYC).", "Our DFT code, RPA@r²SCAN dielectric matrix at one q-point with its ground state (8 atoms, 2 k-points, 745 empty bands, 150 eV screening cutoff): 10 s on 16 vCPUs (AMD EPYC).", "Our DFT code, DD-RSH-CAM single point (8 atoms, 54 k-points): 31 s on 16 vCPUs (AMD EPYC).", "Our DFT code, r²SCAN single point (8 atoms, 54 k-points): 10 s on 4 vCPUs (AMD EPYC).", "Our DFT code, HSE06 single point (8 atoms, 54 k-points): 39 s on 16 vCPUs (AMD EPYC).", "Our DFT code, r²SCAN single point with band energies (8 atoms, 108 k-points, bands at 4 k-points): 12 s on 4 vCPUs (AMD EPYC).", "Our DFT code, r²SCAN DFPT Γ-point phonons, permittivity and Born charges with their ground state (8 atoms, 90 k-points, further k-points of its own for the field's response): 36 s on 16 vCPUs (AMD EPYC).", "pydefect, finite-size charge corrections, 18 runs: 2 to 3 s each on 4 vCPUs (Intel Xeon), summing to 40 s.", "Its runs, timed or not, include those on the perfect crystal, and the semilocal search for the defect's structures."]}}